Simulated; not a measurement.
{"series": "GaN with n anion vacancies and n cation vacancies, in a cell of 48 formula units, stress-free", "what_changes": "the number n", "about": "These values are gathered from the members' own records, and the series may have further members that aren't given here. A pair of members is compared in the methods that have both. The methods disagree on it if two put it in opposite orders, each by more than any stated margin, and it's otherwise too close to tell if one is within that margin. Signs are counted likewise. A percentage is null where the mean size is within the margin. Agreement between methods doesn't show that they're right.", "quantities": [{"quantity": "the rock salt phase's energy over the wurtzite phase's, in meV per formula unit", "methods_and_checks": ["DFT, from structures that the learned potential PET-MAD proposed. Each semilocal functional has its own relaxations, and any other method is a single point on those of r²SCAN+rVV10. Rock salt's cations are always quasi-random. The nearest checks against measurements follow, for r²SCAN+rVV10. The dopant's share past which rock salt is lower than wurtzite, against where it first appears in films: 33% off on 4 values (mark 25%). This missed our marks. It's 49% against 35 to 40% in AlScN, 37% against 58% in ZnMgO, and 19% against 30% in AlCrN."], "members": [{"member": "n = 0 (Ga48N48)", "r²SCAN+rVV10": 891.3, "r²SCAN": 947.1, "PBEsol": 860.5, "LDA": 880.6, "HSE06": 955.1, "RPA@r²SCAN": 882.7}, {"member": "n = 1 (Ga47N47)", "r²SCAN+rVV10": 780.0, "r²SCAN": 833.2, "PBEsol": 749.1, "LDA": 764.7, "HSE06": 844.1}, {"member": "n = 2 (Ga46N46)", "note": "Its own record lists a doubt. In r²SCAN, the rock salt phase distorted past our own limit of 0.40 Å rms. In PBEsol, the rock salt phase distorted past our own limit of 0.40 Å rms. In LDA, the rock salt phase distorted past our own limit of 0.40 Å rms.", "r²SCAN+rVV10": 704.6, "HSE06": 766.0}], "agreement": {"margin": 2.0, "all methods": {"on_each_member's_sign": {"agree": 3, "disagree": 0}, "on_each_pair's_order": {"agree": 3, "disagree": 0}}, "HSE06 against r²SCAN+rVV10": {"on_each_member's_sign": {"agree": 3, "disagree": 0}, "on_each_pair's_order": {"agree": 3, "disagree": 0}, "mean_difference": 63.1, "mean_absolute_difference_as_percent_of_the_mean_size": 8.0, "mean_absolute_difference_in_changes_between_members_as_percent_of_their_mean_size": 1.4}, "r²SCAN against r²SCAN+rVV10": {"on_each_member's_sign": {"agree": 2, "disagree": 0}, "on_each_pair's_order": {"agree": 1, "disagree": 0}, "mean_difference": 54.5, "mean_absolute_difference_as_percent_of_the_mean_size": 6.5, "mean_absolute_difference_in_changes_between_members_as_percent_of_their_mean_size": 2.3}, "PBEsol against r²SCAN+rVV10": {"on_each_member's_sign": {"agree": 2, "disagree": 0}, "on_each_pair's_order": {"agree": 1, "disagree": 0}, "mean_difference": -30.8, "mean_absolute_difference_as_percent_of_the_mean_size": 3.7, "mean_absolute_difference_in_changes_between_members_as_percent_of_their_mean_size": 0.1}, "LDA against r²SCAN+rVV10": {"on_each_member's_sign": {"agree": 2, "disagree": 0}, "on_each_pair's_order": {"agree": 1, "disagree": 0}, "mean_difference": -13.0, "mean_absolute_difference_as_percent_of_the_mean_size": 1.6, "mean_absolute_difference_in_changes_between_members_as_percent_of_their_mean_size": 4.1}}}, {"quantity": "the wurtzite phase's gap, in eV", "methods_and_checks": ["DFT, from structures that the learned potential PET-MAD proposed. Each semilocal functional has its own relaxations, and any other method is a single point on those of r²SCAN+rVV10. The gap counts a defect's level. The nearest checks against measurements follow. The HSE06 gap, against AlScN, AlBN, AlYN and ZnMgO films: 12% off on 13 values (mark 10%); the changes are 39% off; 7 of 8 go the right way. This missed our marks."], "members": [{"member": "n = 0 (Ga48N48)", "r²SCAN+rVV10": 2.37, "r²SCAN": 2.36, "PBEsol": 1.89, "LDA": 2.13, "HSE06": 3.26, "G₀W₀@r²SCAN": 3.6}, {"member": "n = 1 (Ga47N47)", "r²SCAN+rVV10": 0.82, "r²SCAN": 0.9, "PBEsol": 0.58, "LDA": 0.59, "HSE06": 1.64}, {"member": "n = 2 (Ga46N46)", "r²SCAN+rVV10": 0.92, "r²SCAN": 0.97, "PBEsol": 0.64, "LDA": 0.7, "HSE06": 1.77}], "agreement": {"margin": 0.03, "all methods": {"on_each_member's_sign": {"agree": 3, "disagree": 0}, "on_each_pair's_order": {"agree": 3, "disagree": 0}}, "r²SCAN against r²SCAN+rVV10": {"on_each_member's_sign": {"agree": 3, "disagree": 0}, "on_each_pair's_order": {"agree": 3, "disagree": 0}, "mean_difference": 0.04, "mean_absolute_difference_as_percent_of_the_mean_size": 3.4, "mean_absolute_difference_in_changes_between_members_as_percent_of_their_mean_size": 5.8}, "PBEsol against r²SCAN+rVV10": {"on_each_member's_sign": {"agree": 3, "disagree": 0}, "on_each_pair's_order": {"agree": 3, "disagree": 0}, "mean_difference": -0.333, "mean_absolute_difference_as_percent_of_the_mean_size": 24.3, "mean_absolute_difference_in_changes_between_members_as_percent_of_their_mean_size": 15.5}, "LDA against r²SCAN+rVV10": {"on_each_member's_sign": {"agree": 3, "disagree": 0}, "on_each_pair's_order": {"agree": 3, "disagree": 0}, "mean_difference": -0.23, "mean_absolute_difference_as_percent_of_the_mean_size": 16.8, "mean_absolute_difference_in_changes_between_members_as_percent_of_their_mean_size": 1.3}, "HSE06 against r²SCAN+rVV10": {"on_each_member's_sign": {"agree": 3, "disagree": 0}, "on_each_pair's_order": {"agree": 3, "disagree": 0}, "mean_difference": 0.853, "mean_absolute_difference_as_percent_of_the_mean_size": 62.3, "mean_absolute_difference_in_changes_between_members_as_percent_of_their_mean_size": 4.5}}}, {"quantity": "the barrier to uniform reversal by the layered hexagonal structure, in meV per formula unit", "methods_and_checks": ["DFT, from structures that the learned potential PET-MAD proposed. Each semilocal functional has its own relaxations, and any other method is a single point on those of r²SCAN+rVV10. A barrier is its top over the starting state, so it leaves out the larger climb from any lower structure on the way. Barriers have no measured values. The nearest checks against measurements follow, for r²SCAN+rVV10. The steepest slope of a uniform reversal's energy against its polarisation, in stress-free cells, against alloy films' coercive fields: 4.0 times as large on 9 values (mark 50%). This missed our marks. In clamped AlScN it's 6 times. Films switch by nuclei and moving walls. That slope's relative changes, against those of coercive fields: the changes are 39% off; 12 of 14 go the right way. This met our marks."], "members": [{"member": "n = 0 (Ga48N48)", "r²SCAN+rVV10": 490.2, "r²SCAN": 495.4, "PBEsol": 468.1, "LDA": 487.0, "HSE06": 489.7, "RPA@r²SCAN": 488.3}, {"member": "n = 1 (Ga47N47)", "r²SCAN+rVV10": 417.7, "r²SCAN": 424.2, "PBEsol": 398.7, "LDA": 414.0, "HSE06": 420.0}, {"member": "n = 2 (Ga46N46)", "r²SCAN+rVV10": 369.4, "r²SCAN": 376.1, "PBEsol": 352.5, "LDA": 365.3, "HSE06": 373.5}], "agreement": {"margin": 2.0, "all methods": {"on_each_member's_sign": {"agree": 3, "disagree": 0}, "on_each_pair's_order": {"agree": 3, "disagree": 0}}, "r²SCAN against r²SCAN+rVV10": {"on_each_member's_sign": {"agree": 3, "disagree": 0}, "on_each_pair's_order": {"agree": 3, "disagree": 0}, "mean_difference": 6.13, "mean_absolute_difference_as_percent_of_the_mean_size": 1.4, "mean_absolute_difference_in_changes_between_members_as_percent_of_their_mean_size": 1.2}, "PBEsol against r²SCAN+rVV10": {"on_each_member's_sign": {"agree": 3, "disagree": 0}, "on_each_pair's_order": {"agree": 3, "disagree": 0}, "mean_difference": -19.3, "mean_absolute_difference_as_percent_of_the_mean_size": 4.5, "mean_absolute_difference_in_changes_between_members_as_percent_of_their_mean_size": 4.3}, "LDA against r²SCAN+rVV10": {"on_each_member's_sign": {"agree": 3, "disagree": 0}, "on_each_pair's_order": {"agree": 3, "disagree": 0}, "mean_difference": -3.67, "mean_absolute_difference_as_percent_of_the_mean_size": 0.9, "mean_absolute_difference_in_changes_between_members_as_percent_of_their_mean_size": 0.7}, "HSE06 against r²SCAN+rVV10": {"on_each_member's_sign": {"agree": 3, "disagree": 0}, "on_each_pair's_order": {"agree": 3, "disagree": 0}, "mean_difference": 1.97, "mean_absolute_difference_as_percent_of_the_mean_size": 0.5, "mean_absolute_difference_in_changes_between_members_as_percent_of_their_mean_size": 3.8}}}, {"quantity": "the barrier on the lowest free path found, in meV per formula unit", "methods_and_checks": ["DFT, from structures that the learned potential PET-MAD proposed. Each semilocal functional has its own relaxations, and any other method is a single point on those of r²SCAN+rVV10. A barrier is its top over the starting state, so it leaves out the larger climb from any lower structure on the way. On a free path the rows of atoms needn't reverse in step, so its barrier depends on the cell's size. The main method is r²SCAN+rVV10. The other methods have only the saddle that is highest in the main one. Barriers have no measured values. The nearest checks against measurements follow, for r²SCAN+rVV10. The steepest slope of a uniform reversal's energy against its polarisation, in stress-free cells, against alloy films' coercive fields: 4.0 times as large on 9 values (mark 50%). This missed our marks. In clamped AlScN it's 6 times. Films switch by nuclei and moving walls. That slope's relative changes, against those of coercive fields: the changes are 39% off; 12 of 14 go the right way. This met our marks."], "members": [{"member": "n = 0 (Ga48N48)", "r²SCAN+rVV10": 126.2, "r²SCAN": 120.0, "PBEsol": 118.5, "LDA": 126.6, "HSE06": 116.4}, {"member": "n = 1 (Ga47N47)", "r²SCAN+rVV10": 104.3, "r²SCAN": 98.1, "PBEsol": 97.1, "LDA": 104.4, "HSE06": 94.0}, {"member": "n = 2 (Ga46N46)", "r²SCAN+rVV10": 88.9, "r²SCAN": 83.2, "PBEsol": 82.4, "LDA": 88.6, "HSE06": 79.3}], "agreement": {"margin": 2.0, "all methods": {"on_each_member's_sign": {"agree": 3, "disagree": 0}, "on_each_pair's_order": {"agree": 3, "disagree": 0}}, "r²SCAN against r²SCAN+rVV10": {"on_each_member's_sign": {"agree": 3, "disagree": 0}, "on_each_pair's_order": {"agree": 3, "disagree": 0}, "mean_difference": -6.03, "mean_absolute_difference_as_percent_of_the_mean_size": 5.7, "mean_absolute_difference_in_changes_between_members_as_percent_of_their_mean_size": 1.3}, "PBEsol against r²SCAN+rVV10": {"on_each_member's_sign": {"agree": 3, "disagree": 0}, "on_each_pair's_order": {"agree": 3, "disagree": 0}, "mean_difference": -7.13, "mean_absolute_difference_as_percent_of_the_mean_size": 6.7, "mean_absolute_difference_in_changes_between_members_as_percent_of_their_mean_size": 3.2}, "LDA against r²SCAN+rVV10": {"on_each_member's_sign": {"agree": 3, "disagree": 0}, "on_each_pair's_order": {"agree": 3, "disagree": 0}, "mean_difference": 0.0667, "mean_absolute_difference_as_percent_of_the_mean_size": 0.3, "mean_absolute_difference_in_changes_between_members_as_percent_of_their_mean_size": 1.9}, "HSE06 against r²SCAN+rVV10": {"on_each_member's_sign": {"agree": 3, "disagree": 0}, "on_each_pair's_order": {"agree": 3, "disagree": 0}, "mean_difference": -9.9, "mean_absolute_difference_as_percent_of_the_mean_size": 9.3, "mean_absolute_difference_in_changes_between_members_as_percent_of_their_mean_size": 1.9}}}, {"quantity": "the polarisation that reverses by the layered hexagonal structure, in μC/cm²", "methods_and_checks": ["DFT, from structures that the learned potential PET-MAD proposed. Each semilocal functional has its own relaxations, and any other method is a single point on those of r²SCAN+rVV10. The nearest checks against measurements follow, for r²SCAN+rVV10. The polarisation, against the remanent one of AlScN, AlBN, AlYN, AlGdN, GaScN and ZnMgO films: 7% off on 15 values (mark 10%); the changes are 37% off; 6 of 6 go the right way. This met our marks."], "members": [{"member": "n = 0 (Ga48N48)", "r²SCAN+rVV10": 134.2, "r²SCAN": 133.5, "PBEsol": 133.7, "LDA": 136.6}, {"member": "n = 1 (Ga47N47)", "r²SCAN+rVV10": 129.0, "r²SCAN": 128.2, "PBEsol": 128.5, "LDA": 131.2}, {"member": "n = 2 (Ga46N46)", "r²SCAN+rVV10": 122.1, "r²SCAN": 121.2, "PBEsol": 121.4, "LDA": 124.0}], "agreement": {"margin": 0.3, "all methods": {"on_each_member's_sign": {"agree": 3, "disagree": 0}, "on_each_pair's_order": {"agree": 3, "disagree": 0}}, "r²SCAN against r²SCAN+rVV10": {"on_each_member's_sign": {"agree": 3, "disagree": 0}, "on_each_pair's_order": {"agree": 3, "disagree": 0}, "mean_difference": -0.8, "mean_absolute_difference_as_percent_of_the_mean_size": 0.6, "mean_absolute_difference_in_changes_between_members_as_percent_of_their_mean_size": 1.7}, "PBEsol against r²SCAN+rVV10": {"on_each_member's_sign": {"agree": 3, "disagree": 0}, "on_each_pair's_order": {"agree": 3, "disagree": 0}, "mean_difference": -0.567, "mean_absolute_difference_as_percent_of_the_mean_size": 0.4, "mean_absolute_difference_in_changes_between_members_as_percent_of_their_mean_size": 1.7}, "LDA against r²SCAN+rVV10": {"on_each_member's_sign": {"agree": 3, "disagree": 0}, "on_each_pair's_order": {"agree": 3, "disagree": 0}, "mean_difference": 2.17, "mean_absolute_difference_as_percent_of_the_mean_size": 1.7, "mean_absolute_difference_in_changes_between_members_as_percent_of_their_mean_size": 4.1}}}]}